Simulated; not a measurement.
{"formula": "ZnTiO3", "space_group": "P-1", "property": "band gap under pressure", "method": {"name": "r²SCAN, from cells of slightly less and more volume with the shape and atoms relaxed, at 0 K", "program": "dft", "known_error": "In our tests of r²SCAN on nine mostly stiff crystals without moments, the gap's dE/d ln V was on average 1.0 eV from the measured one and its dE/dP 7 meV per GPa, though a soft crystal's error per GPa can be many times that."}, "notes": ["The remaining notes are on the crystal's structure and ground state.", "In a wide-gap oxide of Ti, V, Nb, Ta, Mo or W, the gap in r²SCAN is typically 0 to 15% below the measured edge of absorption, by our tests."], "caution": "Some of these results are doubtful; see the notes after them.", "values": {"gap_slope_with_pressure_meV_per_GPa": -9.8, "gap_slope_with_log_volume_eV": 0.56, "least_direct_gap_slope_with_log_volume_eV": 0.4, "hydrostatic_bulk_modulus_GPa": 56.9}, "structure": {"cell": {"a": 5.492, "b": 5.459, "c": 5.725, "alpha": 67.99, "beta": 65.25, "gamma": 70.11}, "sites": [["Zn", "2i", 0.0532, 0.4194, 0.2556], ["Ti", "2i", 0.2517, 0.9081, 0.0815], ["O", "2i", 0.0456, 0.7708, 0.9583], ["O", "2i", 0.1978, 0.6547, 0.3881], ["O", "2i", 0.3953, 0.1533, 0.1518]], "relaxed_in": "r²SCAN", "starting_structure": "a calculated one from the Alexandria database"}, "ground_state": {"method": "r²SCAN", "program": "dft", "energy_above_hull_meV_per_atom": 135, "band_gap_eV": 3.64, "magnetic_order": "none"}, "notes_on_the_results": {"notes": ["With 2% less and more volume (steps of 0.02 in ln V), and the shape and atoms relaxed, the pressure changes by +1.07 and −1.20 GPa, which is a bulk modulus of 56.9 GPa. Each 1% of volume changes a by 0.19%, b by 0.15% and c by 0.51%, and the angles too.", "The r²SCAN gap changes by −13 meV when squeezed and by +9 meV when stretched, so dE/d ln V is 0.56 eV and dE/dP is −9.8 meV per GPa.", "The least direct gap changes by −11 meV when squeezed and by +5 meV when stretched, so its dE/d ln V is 0.40 eV and its dE/dP is −7.0 meV per GPa. The two sides differ, so that slope is rough.", "A slope of under 1 eV in the volume is within the method's error, so even its sign is unsure.", "The remaining notes are on the crystal's structure and ground state.", "Another structure of this formula, one from the Materials Project in space group R-3, lies 126 meV per atom below the crystal."]}, "run_times": {"this_property": ["r²SCAN relaxation in a fixed cell, 11 runs (10 atoms, 294 k-points): from 11 s (3 steps) to 26 s (6 steps) on 16 vCPUs (AMD EPYC), summing to 3.1 min.", "r²SCAN single point with band energies, 3 runs (10 atoms, bands at 129 k-points): from 6 s (64 k-points) to 8 s (80 k-points) on 16 vCPUs (AMD EPYC), summing to 21 s.", "Together these used 56 vCPU-minutes."]}}